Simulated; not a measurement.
{"formula": "MgMn2RuC", "space_group": "P4/mmm", "property": "altermagnetism and spin splitting", "method": {"name": "r²SCAN", "program": "dft", "known_error": "Its classing of a given order agreed with a second analysis for all 137 antiferromagnets in our tests, so it is as sure as the calculated order and structure."}, "notes": ["The remaining notes are on the crystal's structure and ground state.", "r²SCAN can give a metal moments that are too large, or that the real one lacks, and can choose the wrong order.", "r²SCAN's large moments on Mn made several metals' volumes over 5% too large in our tests."], "structure": {"cell": {"a": 4.04, "c": 4.029}, "sites": [["Mg", "1a", 0, 0, 0], ["Mn", "2e", 0, 0.5, 0.5], ["Ru", "1c", 0.5, 0.5, 0], ["C", "1d", 0.5, 0.5, 0.5]], "relaxed_in": "r²SCAN", "starting_structure": "a calculated one from the Alexandria database"}, "values": {"is_altermagnet": false, "largest_spin_moment_within_a_sphere_μB": 3.12, "best_other_order_less_best_altermagnet_meV_per_magnetic_atom": -189}, "ground_state": {"method": "r²SCAN", "program": "dft", "energy_above_hull_meV_per_atom": 0, "magnetic_order": "antiferromagnetic"}, "notes_on_the_results": {"notes": ["In the calculated order, spins are parallel out to 2.86 Å, and opposed in 1/3 of the Mn–Mn pairs at 4.04 Å and in all at 4.94 Å. The real crystal's pattern can be another.", "It isn't an altermagnet, since a translation takes one spin's atoms to the other's, which makes the two spins' bands the same at every k-point. Of the orders that were searched, the best altermagnet lies 189 meV per Mn higher. That compares the best order of each sort on the structure and k-points of the search's rougher runs, and so leaves out what each gains by relaxing."]}}